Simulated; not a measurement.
{"material": "amorphous Si₃₉Y₃₆Al₂₅ oxynitride with 20% N", "nominal_atomic_percent": {"Al": 9.84, "N": 12.13, "O": 48.52, "Si": 15.35, "Y": 14.17}, "how_its_cells_were_made": "The learned potential PET-MAD-S 1.6 cooled 6 melts of about 100 atoms (starting temperature 3900 to 4400 K) at 85 to 96 K/ps, with its pressure corrected to DFT's, to 45% of their starting temperature, and then to 300 K in a few ps. VASP, in r²SCAN+rVV10 without spin, then relaxed each glass's atoms and volume at 0 K. Springs kept the hot anions from pairing. So fast a quench leaves more disorder than a real glass has, and the composition may really crystallise or unmix.", "cell": "Number 1 of 6. One cell's values scatter about the glass's.", "atoms_in_the_cell": {"Al": 10, "N": 12, "O": 48, "Si": 15, "Y": 14}, "structure": {"method": "A learned potential's quench, last relaxed in r²SCAN+rVV10 by our DFT code.", "cubic_cell_side_angstrom": 10.706, "positions_angstrom": {"Al": [[0.81, 7.54, 2.46], [8.06, 0.42, 5.05], [3.62, 2.62, 9.8], [8.74, 5.22, 4.33], [7.71, 5.93, 1.38], [9.27, 5.06, 8.2], [5.29, 9.89, 5.75], [6.73, 6.06, 6.12], [9.03, 1.04, 9.57], [4.13, 0.16, 10.31]], "N": [[3.87, 5.18, 4.08], [9.03, 4.69, 1.18], [3.65, 1.66, 0.76], [6.38, 1.41, 1.28], [9.66, 3.72, 3.57], [0.38, 7.87, 6.95], [3.95, 1.17, 8.82], [3.54, 5.94, 1.3], [1.45, 3.56, 4.91], [2.46, 7.71, 3.25], [5.76, 9.97, 10.13], [9.5, 2.24, 0.18]], "O": [[9.85, 6.35, 5.18], [7.24, 4.71, 5.14], [2.05, 1.29, 6.8], [6.35, 9.54, 1.85], [8.05, 4.43, 9.52], [5.2, 6.02, 6.93], [5.3, 3.67, 1.79], [0.1, 5.17, 7.22], [6.32, 3.47, 7.49], [8.35, 10.53, 0.15], [9.31, 9.94, 5.64], [0.79, 10.35, 0.85], [7.7, 1.39, 8.52], [7.91, 6.05, 7.5], [3.17, 9.37, 10.7], [1.57, 9.86, 4.84], [5.42, 7.53, 9.21], [3.58, 3.67, 6.22], [3.42, 10.39, 3.26], [9.99, 6.94, 9.22], [7.4, 1.82, 5.88], [9.04, 3.39, 7.36], [2.05, 6.07, 5.85], [5.58, 9.22, 7.35], [0.9, 3.93, 1.38], [7.84, 8.82, 8.74], [2.08, 6.78, 8.83], [10.06, 8.58, 2.51], [1.09, 7.71, 0.68], [4.69, 2.06, 3.53], [7.69, 7.59, 0.88], [0.77, 9.06, 9.32], [6.68, 10.08, 4.77], [8.64, 0.73, 3.4], [7.92, 6.15, 3.09], [0.8, 1.69, 3.06], [6.14, 5.67, 0.51], [4.33, 4.27, 10.06], [2.83, 9.7, 7.56], [10.46, 1.62, 5.42], [4.38, 0.67, 6.08], [7.18, 7.56, 5.44], [4.03, 8.71, 5.25], [10.45, 0.91, 8.5], [10.49, 4.4, 9.49], [5.16, 7.32, 2.87], [1.95, 3.12, 9.61], [0.24, 5.98, 2.72]], "Si": [[3.72, 6.46, 3.01], [9.29, 3.86, 10.44], [6.75, 10.59, 0.69], [2.9, 9.12, 4.09], [7.64, 2.51, 7.37], [6.22, 8.96, 8.83], [10.38, 4.59, 2.23], [4.92, 2.04, 1.88], [1.57, 9.17, 0.08], [3.39, 0.54, 7.42], [4.76, 4.86, 0.87], [0.66, 7.54, 8.58], [2.73, 4.63, 5.17], [0.17, 2.72, 4.29], [0.45, 6.34, 6.16]], "Y": [[8.22, 2.35, 2.06], [9.36, 8.53, 0.11], [6.12, 5.25, 8.83], [1.15, 1.86, 0.73], [0.61, 10.28, 6.91], [0.58, 2.88, 7.47], [8.7, 8.12, 6.82], [3.68, 7.59, 7.23], [2.8, 1.42, 4.51], [7.16, 8.24, 3.37], [1.82, 5.22, 10.46], [5.47, 3.38, 5.31], [10.52, 10.41, 3.54], [5.11, 7.99, 0.74]]}}, "density": {"method": "The volume that VASP's r²SCAN+rVV10 gave after the learned potential's quench.", "known_error": "It was 4% from the measured density (root mean square) in 45 oxide glasses and dense films.", "g_per_cm3": 3.89}, "thermal_conductivity": {"method": "Calculated by the harmonic theory of Allen and Feldman, in r²SCAN+rVV10 without spin, by our plane-wave PAW DFT code. That relaxed the cell's atoms again at its volume, to 0.003 eV/Å, and found its force constants by perturbation theory, at 500 eV and Γ. They were interpolated to 4×4×4 wavevectors, with the long-ranged forces of the Born charges. A mode's diffusivity sums its couplings to the others by the heat flux, and we gave that sum's delta function a Gaussian's standard deviation of 1.4 meV, which is four spacings of the lower half of the modes. The modes have Bose–Einstein statistics, and the structure is frozen at every temperature. Anharmonicity, the long free paths of sound waves, any electrons' heat and a film's interfaces are left out.", "known_error": "It usually reads low, and it failed its check on films. For about 55 bulk oxide glasses at room temperature, it gave a median 0.8 of the measured value, and 0.65 to 1.1 for eight in ten. About a quarter of those were measured as diffusivities, which we multiplied by our own heat capacities. For 19 oxide and nitride films the median was 0.8 too, but that range was 0.5 to 1.6, and it predicted the changes between one laboratory's films no better than assuming none. In–Zn and In–Ga–Zn oxides read 0.45 to 0.75, and no oxide of Hf or Zr could be checked. Other temperatures are nearly unchecked, and the cold values can be much lower still, as Si₃N₄'s was at 100 K.", "at_300_k_w_per_m_k": 0.861, "along_x_y_and_z_at_300_k_w_per_m_k": [0.784, 0.918, 0.882], "by_temperature_w_per_m_k": {"100 K": 0.412, "150 K": 0.585, "200 K": 0.708, "250 K": 0.796, "300 K": 0.861, "400 K": 0.946, "500 K": 0.995, "600 K": 1.03}}, "dielectric_response": {"method": "Perturbation theory in r²SCAN+rVV10 by our DFT code, on a shifted 2×2×2 mesh, with the ions' part from the harmonic modes at Γ. One soft mode can dominate that part in a cell.", "known_error": "These weren't themselves checked against measurements. In 356 oxide cells both constants were a median 2% above those of a method in VASP, whose static constant erred by about 25% against measured oxides. That one was 1.6 to 1.8 times too high for five of nine films with much La or Zr, and only 0.4 to 0.6 of the four highest measured constants, those of Nb₂O₅, SrTa₂O₆, LaLuO₃ and a bismuth borate.", "electronic_dielectric_constant": 3.41, "static_dielectric_constant": 12.6, "mean_born_charges_e": {"Al": 2.73, "N": -2.35, "O": -2.04, "Si": 3.13, "Y": 3.71}}, "run_times": ["r²SCAN+rVV10 relaxation, perturbation theory with a field and Allen–Feldman sums in our DFT code (99 atoms): 424 s on 16 vCPUs (AMD EPYC)."]}